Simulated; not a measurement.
{"formula": "Rb3Mg2H7", "space_group": "I4/mmm", "property": "band gap", "method": {"name": "HSE06, without phonons or spin–orbit coupling, but for the values that name the coupling", "program": "dft", "known_error": "In our tests on crystals other than halides to which it gave 4 to 6 eV, HSE06 missed 14 measured band gaps by 0.4 eV on average, nearly always too narrow, and 28 edges of absorption by as much, either way."}, "notes": ["Coordinates of k are in the reciprocal axes of the conventional cell."], "values": {"band_gap_eV": 4.25, "gap_type": "indirect", "valence_top_at": "zone-boundary point k = (0, 0, 1)", "conduction_bottom_at": "zone-boundary point k = (0.5, 0.5, 0.5)", "least_direct_gap_eV": 4.69, "least_direct_gap_at": "zone-boundary point k = (0.5, 0, 0.5)", "band_gap_with_spin_orbit_eV": 4.25}, "structure": {"cell": {"a": 4.126, "c": 22.327}, "sites": [["Rb", "2a", 0, 0, 0], ["Rb", "4e", 0, 0, 0.183], ["Mg", "4e", 0, 0, 0.4082], ["H", "2b", 0, 0, 0.5], ["H", "4e", 0, 0, 0.3195], ["H", "8g", 0, 0.5, 0.0917]], "relaxed_in": "r²SCAN", "starting_structure": "a calculated one, made by putting other elements into a structure from the Materials Project or the Crystallography Open Database and relaxing it with the learned potential PET-OMat"}, "ground_state": {"method": "r²SCAN", "program": "dft", "energy_above_hull_meV_per_atom": 4, "band_gap_eV": 3.85, "magnetic_order": "none"}, "notes_on_the_results": {"notes": ["Spin–orbit coupling doesn't change the gap in r²SCAN on this structure, and so is taken not to change HSE06's."]}, "run_times": {"this_property": ["HSE06 single point with band energies (12 atoms, 25 k-points, bands at 6 k-points): 6 s on 16 vCPUs (AMD EPYC).", "r²SCAN+SOC single point with band energies (12 atoms, 49 k-points, with a search for the band edges over many further k-points): 6 s on 16 vCPUs (AMD EPYC).", "Together these used 3.2 vCPU-minutes.", "Of these, the runs added for a study of the band edges with spin–orbit coupling (methods run: r²SCAN+SOC) used 96 vCPU-seconds.", "A calculation may also rest on runs that weren't added for it."]}}